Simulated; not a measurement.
{"formula": "Nb2Rh3In2", "space_group": "R-3m", "property": "plasma frequency and Fermi velocity", "method": {"name": "r²SCAN", "program": "The DFT code and BoltzTraP2 26.3.1", "known_error": "In our tests on 28 metals, its plasma frequencies missed the measured ones by 13% in the median and were mostly too high, most of all in the magnets Fe and FeSn, at 1.7 and 2.6 times the measured."}, "notes": ["BoltzTraP2 interpolated the bands from 169 irreducible k-points. The sums over the Fermi surface are at 300 K, without spin–orbit coupling. The plasma frequency is Drude's, unscreened. All electrons are taken to have one mean free path λ, which isn't calculated. Correlations that make electrons heavier are left out.", "These are the figures of the magnetic order that is given, and can change much with that order.", "The remaining notes are on the crystal's structure and ground state.", "r²SCAN can give a metal moments that are too large, or that the real one lacks, and can choose the wrong order."], "caution": "The crystal's structure or ground state is in some doubt; see the notes after the results.", "structure": {"cell": {"a": 4.468, "c": 21.916}, "sites": [["Nb", "6c", 0, 0, 0.3812], ["Rh", "3a", 0, 0, 0], ["Rh", "6c", 0, 0, 0.2625], ["In", "6c", 0, 0, 0.13]], "relaxed_in": "r²SCAN", "starting_structure": "a calculated one from the Alexandria database"}, "values": {"plasma_frequency_eV": 2.48, "rms_fermi_velocity_1e5_m_per_s": 3.69, "resistivity_times_mean_free_path_1e-16_ohm_m2": 32.8, "lowest_plasma_frequency_eV": 2.31, "highest_plasma_frequency_eV": 2.78, "resistivity_times_mean_free_path_along_best_axis_1e-16_ohm_m2": 26.0, "resistivity_times_mean_free_path_along_worst_axis_1e-16_ohm_m2": 37.8, "spin_polarisation_of_current_percent": 21}, "ground_state": {"method": "r²SCAN", "program": "dft", "energy_above_hull_meV_per_atom": 76, "magnetic_order": "ferromagnetic"}, "notes_on_the_results": {"notes": ["The plasma frequency is 2.31 eV in the ab plane and 2.78 along c, with a root mean square of 2.48.", "The resistivity times λ is 37.8 × 10⁻¹⁶ Ω m² in the ab plane and 26.0 along c, with a harmonic mean of 32.8.", "The mean plasma frequency is 1.92 eV for the majority spin and 1.56 eV for the minority spin, which add in squares. In these sums the two spins have 0.24 and 0.07 states per eV and atom, with root-mean-square velocities of 3.28 and 4.78 × 10⁵ m/s. With one relaxation time, the current's spin polarisation is 21%, in favour of the majority spin.", "The remaining notes are on the crystal's structure and ground state.", "The ground state leaves out spin–orbit coupling, which is strong on Rh, and can change or remove the moments, and with them the order and any gap."]}, "run_times": {"this_property": ["r²SCAN single point with band energies, 3 runs (7 atoms, 1,600 k-points, spin-polarised): from 10 s (bands at 88 k-points) to 48 s (bands at 320 k-points) on 16 vCPUs, summing to 91 s.", "BoltzTraP2, band interpolation and Boltzmann transport, 2 runs (7 atoms, 8 bands): 5 s (169 irreducible k-points) and 6 s (88 irreducible k-points) on 4 vCPUs (AMD EPYC).", "Together these used 25 vCPU-minutes."]}}